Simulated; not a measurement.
{"material": "amorphous Hf₇₄La₂₆ oxynitride with 27% N", "nominal_atomic_percent": {"Hf": 27.95, "La": 9.82, "N": 16.8, "O": 45.43}, "how_its_cells_were_made": "The learned potential PET-MAD-S 1.6 cooled 6 melts of about 99 atoms (starting temperature 4500 K) at 98 to 99 K/ps, with its pressure corrected to DFT's, to 45% of their starting temperature, and then to 300 K in a few ps. VASP, in r²SCAN+rVV10 without spin, then relaxed each glass's atoms and volume at 0 K. Springs kept the hot anions from pairing. So fast a quench leaves more disorder than a real glass has, and the composition may really crystallise or unmix.", "cells": 6, "density": {"method": "The volume that VASP's r²SCAN+rVV10 gave after the learned potential's quench.", "known_error": "It was 4% from the measured density (root mean square) in 45 oxide glasses and dense films.", "g_per_cm3": 8.78}, "thermal_conductivity": {"method": "Calculated by the harmonic theory of Allen and Feldman, in r²SCAN+rVV10 without spin, by our plane-wave PAW DFT code. That relaxed each cell's atoms again at its volume, to 0.003 eV/Å, and found its force constants by perturbation theory, at 500 eV and Γ. They were interpolated to 4×4×4 wavevectors, with the long-ranged forces of the Born charges. A mode's diffusivity sums its couplings to the others by the heat flux, and we gave that sum's delta function a Gaussian's standard deviation of 1 meV, which is four spacings of the lower half of the modes. The modes have Bose–Einstein statistics, and the structure is frozen at every temperature. Anharmonicity, the long free paths of sound waves, any electrons' heat and a film's interfaces are left out.", "known_error": "It usually reads low, and it failed its check on films. For about 55 bulk oxide glasses at room temperature, it gave a median 0.8 of the measured value, and 0.65 to 1.1 for eight in ten. About a quarter of those were measured as diffusivities, which we multiplied by our own heat capacities. For 19 oxide and nitride films the median was 0.8 too, but that range was 0.5 to 1.6, and it predicted the changes between one laboratory's films no better than assuming none. In–Zn and In–Ga–Zn oxides read 0.45 to 0.75, and no oxide of Hf or Zr could be checked. Other temperatures are nearly unchecked, and the cold values can be much lower still, as Si₃N₄'s was at 100 K.", "numerical_tests": "In tests on three to fourteen oxide cells each, other k-points, a higher cutoff or HSE06 moved the value at 300 K by under 2%. Twice the atoms moved Al₂O₃'s by 2%, and SiO₂'s by −1 ± 8%. VASP's force constants, with our own sum, agreed within 3% in two cells.", "cautions": ["Some of these results are doubtful; see the notes after them."], "at_300_k_w_per_m_k": 0.769, "its_standard_error_over_the_cells": 0.02, "by_cell_at_300_k_w_per_m_k": {"1": 0.764, "2": 0.815, "3": 0.767, "4": 0.711, "5": 0.803, "6": 0.754}, "thermal_diffusivity_at_300_k_mm2_per_s": 0.329, "by_temperature_w_per_m_k": {"100 K": 0.406, "150 K": 0.543, "200 K": 0.645, "250 K": 0.718, "300 K": 0.769, "400 K": 0.832, "500 K": 0.867, "600 K": 0.888}, "notes_on_the_results": {"cautions": ["In cells 2, 3 and 5, some interpolated modes away from Γ are imaginary, and are left out."]}}, "minimum_thermal_conductivity": {"method": "Cahill and Pohl's formula, for comparison, with the speeds of sound from Voigt's averages of VASP's r²SCAN+rVV10 elastic constants. For those a learned potential proposed how the ions follow a strain.", "known_error": "For about 75 oxides and nitrides, the value at 300 K was a median 1.0 times the measured one, and 0.7 to 1.6 for eight in ten. Such cells' Young's moduli average about a fifth under the measured ones, so the speeds are probably a tenth low.", "longitudinal_and_transverse_speeds_km_per_s": [4.48, 2.29], "at_300_k_w_per_m_k": 0.8, "at_high_temperature_w_per_m_k": 0.87}, "thermodynamics": {"method": "Our harmonic sums over the same r²SCAN+rVV10 modes of our DFT code, at constant volume.", "known_error": "They weren't checked against measurements. They leave out anharmonicity, expansion, the glass transition and the configurational entropy.", "heat_capacity_j_per_g_k": {"100 K": 0.123, "150 K": 0.175, "200 K": 0.215, "250 K": 0.245, "300 K": 0.266, "400 K": 0.293, "500 K": 0.308, "600 K": 0.317}, "vibrational_entropy_at_300_k_j_per_k_and_mole_of_atoms": 22.4, "zero_point_energy_mev_per_atom": 62.7}, "vibrations": {"method": "Our sums over the same harmonic r²SCAN+rVV10 modes and Allen–Feldman diffusivities of our DFT code, with the cells pooled. A participation ratio is 1 where all atoms share a mode's energy equally.", "known_error": "They weren't checked against measurements. In four cells of various glasses, VASP's wavenumbers agreed within about 5 cm⁻¹ (root mean square). So small a cell describes the lowest band poorly, and overstates a localised mode's participation ratio.", "columns": ["per cent of the modes", "their mean diffusivity in mm²/s", "per cent of the conductivity at 300 K", "their mean participation ratio at Γ", "per cent of the infrared intensity at Γ, by the Born charges of every cell"], "by_wavenumber_per_cm": {"0 to 50": [2.7, 0.698, 7.2, 0.18, 0.2], "50 to 100": [10.0, 0.443, 17.1, 0.26, 1.1], "100 to 150": [12.2, 0.374, 17.2, 0.28, 2.5], "150 to 200": [10.1, 0.312, 11.6, 0.32, 3.9], "200 to 250": [7.8, 0.21, 5.8, 0.32, 6.3], "250 to 300": [6.1, 0.228, 4.7, 0.29, 11.9], "300 to 350": [6.7, 0.309, 6.6, 0.29, 18.6], "350 to 400": [6.5, 0.34, 6.6, 0.3, 15.2], "400 to 450": [6.5, 0.325, 5.9, 0.3, 11.0], "450 to 500": [6.6, 0.305, 5.2, 0.28, 8.0], "500 to 550": [6.3, 0.286, 4.3, 0.28, 7.0], "550 to 600": [5.5, 0.282, 3.3, 0.25, 6.0], "600 to 650": [3.7, 0.277, 2.0, 0.25, 3.0], "650 to 700": [3.1, 0.262, 1.4, 0.22, 1.8], "700 to 750": [2.8, 0.174, 0.8, 0.17, 1.2], "750 to 800": [2.4, 0.098, 0.3, 0.09, 1.5], "800 to 850": [1.0, 0.056, 0.1, 0.05, 0.6], "850 to 900": [0.2, 0.037, 0.0, 0.02, 0.2]}}, "dielectric_response": {"method": "Perturbation theory in r²SCAN+rVV10 by our DFT code, on a shifted 2×2×2 mesh, with the ions' part from the harmonic modes at Γ. One soft mode can dominate that part in a cell, so these are medians over every cell.", "known_error": "These weren't themselves checked against measurements. In 356 oxide cells both constants were a median 2% above those of a method in VASP, whose static constant erred by about 25% against measured oxides. That one was 1.6 to 1.8 times too high for five of nine films with much La or Zr, and only 0.4 to 0.6 of the four highest measured constants, those of Nb₂O₅, SrTa₂O₆, LaLuO₃ and a bismuth borate.", "electronic_dielectric_constant": 5.11, "static_dielectric_constant": 24.5, "mean_born_charges_e": {"Hf": 4.75, "La": 4.32, "N": -3.22, "O": -2.66}}, "run_times": ["r²SCAN+rVV10 relaxation, perturbation theory with a field and Allen–Feldman sums in our DFT code, 6 runs (98 to 103 atoms): 912 to 1,152 s each on 16 vCPUs (AMD EPYC, Intel Xeon)."]}